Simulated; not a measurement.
{"formula": "SrFeTa2N4", "space_group": "Cmcm", "property": "orbital make-up of the electronic states", "method": {"name": "r²SCAN, with Löwdin's projections of the states", "program": "our DFT code", "known_error": "In our tests on 61 crystals, our DFT code and VASP agreed within 0.05 eV on a centre and 1 point on a share nine times in ten, but another choice of orbitals often changes a share by 10 to 60% of itself, and typically moves a centre by 0.1 eV, or by 0.3 for an early metal's d and 0.7 for a metal's p."}, "notes": ["Our DFT code projects the states on free atoms' orbitals, made orthogonal by Löwdin's method, and our own script averages over energy, so counts and shares are approximate.", "A shell's centre is the mean energy of the middle 80% of its filled states, over all its element's atoms, and its marks are the means around their 10% and 90% points. Its count includes its share of the bonds, so a formally empty shell has one too.", "What a shell has below the lowest energy that is counted, as in the 2s bands of N, O and F, is left out, so its count can be short.", "Energies are from the Fermi level, and states are counted down to −12 eV. A shell may have gaps between its marks, so its centre is a mean and needn't be a level. Weight in a distant band can pull a mark far out, and the centre too.", "Densities of states are of both spins, and are converged to about 5%, except beside narrow peaks and in dips. Those at the Fermi level are averaged over about 0.1 eV, so beside a steep edge they take in its tail.", "The rest of the states lies in shells that aren't named, such as most elements' outer s, or in no orbital, as between the atoms. Most metals' empty p shells aren't projected on, so their neighbours' counts and shares take in part of that weight.", "The empty d shell of Sr is projected on for the shares, and not for the counts.", "The d shell of Sr is wide enough to take in part of the neighbours' states, so its weight at the Fermi level can be too high.", "These states are calculated without spin–orbit coupling, which would split Ta 5d.", "The remaining notes are on the crystal's structure and ground state.", "r²SCAN can give a metal moments that are too large, or that the real one lacks, and can choose the wrong order.", "r²SCAN puts the magnetic metals Cr, Fe and Co too low in energy beside many of their compounds, so this crystal's energy above the hull may be too high."], "caution": "The crystal's structure or ground state is in some doubt; see the notes after the results.", "structure": {"cell": {"a": 3.159, "b": 10.895, "c": 10.858}, "sites": [["Sr", "4c", 0, 0.1065, 0.25], ["Fe", "4c", 0, 0.8388, 0.25], ["Ta", "8f", 0, 0.3693, 0.0528], ["N", "4a", 0, 0, 0], ["N", "4c", 0, 0.4336, 0.25], ["N", "8f", 0, 0.2667, 0.6052]], "relaxed_in": "r²SCAN", "starting_structure": "a calculated one from the Alexandria database"}, "values": {"filled_shells": {"Fe 3d": {"electrons_per_atom": 6.5, "centre_eV": -3.05, "lower_mark_eV": -6.2, "upper_mark_eV": -0.7}, "Ta 5d": {"electrons_per_atom": 3.0, "centre_eV": -4.79, "lower_mark_eV": -7.2, "upper_mark_eV": -1.1}, "N 2p": {"electrons_per_atom": 4.3, "centre_eV": -5.17, "lower_mark_eV": -7.1, "upper_mark_eV": -2.3}}, "states_at_the_fermi_level_per_eV_per_atom": 0.13, "mean_states_per_eV_per_atom_in_ranges_from_the_fermi_level": {"−1.5 to 0 eV": 0.32, "−0.3 to 0 eV": 0.12, "0 to 0.3 eV": 0.24, "0 to 1.5 eV": 0.38}, "shares_at_the_fermi_level_percent": {"Ta 5d": 40, "Fe 3d": 32, "N 2p": 22, "Sr 4d": 2, "the rest": 4}, "states_at_the_fermi_level_per_eV_per_atom_of_its_element": {"Sr 4d": 0.025, "Fe 3d": 0.32, "Ta 5d": 0.2, "N 2p": 0.054}}, "ground_state": {"method": "r²SCAN", "program": "our DFT code", "energy_above_hull_meV_per_atom": 132, "magnetic_order": "antiferromagnetic"}, "notes_on_the_results": {"notes": ["Within 1.5 eV of the Fermi level the density of states, per eV and atom and averaged over about 0.1 eV, is highest (0.59) at the lower end of that range. Within 1.5 eV of the Fermi level it is lowest (0.098) at −0.10 eV.", "The remaining notes are on the crystal's structure and ground state.", "In its magnetic order, a distortion strains the crystal by up to 0.2% and shifts atoms by up to 0.02 Å, which is averaged out in the structure that is given.", "The ground state's bands, in r²SCAN, touch or overlap only slightly, and that functional can close a real gap."]}, "run_times": {"this_property": ["Our DFT code, r²SCAN single point with density of states, 2 runs (32 atoms, 168 k-points, 792-point k-mesh for the density of states, spin-polarised): 12 to 14 min each on 16 vCPUs (Intel Xeon).", "Of these, the runs added for the analysis of the shells (methods run: r²SCAN) used 3.3 vCPU-hours.", "Of these, the runs added for the analysis of the Fermi level (methods run: r²SCAN) used 3.7 vCPU-hours.", "A calculation may also rest on runs that weren't added for it."]}}